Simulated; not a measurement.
{"formula": "BaTa2F11", "space_group": "Ibam", "property": "orbital make-up of the electronic states", "method": {"name": "r²SCAN, with Löwdin's projections of the states", "program": "our DFT code", "known_error": "In our tests on 61 crystals, our DFT code and VASP agreed within 0.05 eV on a centre and 1 point on a share nine times in ten, but another choice of orbitals often changes a share by 10 to 60% of itself, and typically moves a centre by 0.1 eV, or by 0.3 for an early metal's d and 0.7 for a metal's p."}, "notes": ["Our DFT code projects the states on free atoms' orbitals, made orthogonal by Löwdin's method, and our own script averages over energy, so counts and shares are approximate.", "A shell's centre is the mean energy of the middle 80% of its filled states, over all its element's atoms, and its marks are the means around their 10% and 90% points. Its count includes its share of the bonds, so a formally empty shell has one too.", "What a shell has below the lowest energy that is counted, as in the 2s bands of N, O and F, is left out, so its count can be short.", "Energies are from the Fermi level, and states are counted down to −12 eV, or −17 for Ba 5p. A shell may have gaps between its marks, so its centre is a mean and needn't be a level. Weight in a distant band can pull a mark far out, and the centre too.", "Densities of states are of both spins, and are converged to about 5%, except beside narrow peaks and in dips. Those at the Fermi level are averaged over about 0.1 eV, so beside a steep edge they take in its tail.", "The rest of the states lies in shells that aren't named, such as most elements' outer s, or in no orbital, as between the atoms. Most metals' empty p shells aren't projected on, so their neighbours' counts and shares take in part of that weight.", "The empty d shell of Ba is projected on for the shares, and not for the counts.", "The d shell of Ba is wide enough to take in part of the neighbours' states, so its weight at the Fermi level can be too high.", "These states are calculated without spin–orbit coupling, which would split Ba 5p and Ta 5d.", "The remaining notes are on the crystal's structure and ground state.", "Without a U, r²SCAN can turn an insulating oxide or halide with moments into a metal.", "r²SCAN can give a metal moments that are too large, or that the real one lacks, and can choose the wrong order."], "caution": "The crystal's structure or ground state is in some doubt; see the notes after the results.", "values": {"filled_shells": {"Ba 5p": {"electrons_per_atom": 5.9, "centre_eV": -13.93, "lower_mark_eV": -14.0, "upper_mark_eV": -12.0}, "Ta 5d": {"electrons_per_atom": 2.2, "centre_eV": -8.07, "lower_mark_eV": -10.2, "upper_mark_eV": -0.3}, "F 2p": {"electrons_per_atom": 5.5, "centre_eV": -7.58, "lower_mark_eV": -9.6, "upper_mark_eV": -6.3}}, "states_at_the_fermi_level_per_eV_per_atom": 0.067, "mean_states_per_eV_per_atom_in_ranges_from_the_fermi_level": {"−1.5 to 0 eV": 0.048, "−0.3 to 0 eV": 0.12, "0 to 0.3 eV": 0.21, "0 to 1.5 eV": 0.37}, "shares_at_the_fermi_level_percent": {"Ta 5d": 76, "F 2p": 19, "Ba 5d": 1, "the rest": 4}, "states_at_the_fermi_level_per_eV_per_atom_of_its_element": {"Ba 5d": 0.005, "Ta 5d": 0.35, "F 2p": 0.016}}, "structure": {"cell": {"a": 7.677, "b": 10.112, "c": 12.161}, "sites": [["Ba", "4a", 0, 0, 0.25], ["Ta", "8j", 0.1288, 0.3211, 0], ["F", "4d", 0.5, 0, 0], ["F", "8j", 0.1387, 0.7165, 0], ["F", "16k", 0.0943, 0.197, 0.1199], ["F", "16k", 0.2472, 0.0765, 0.3897]], "relaxed_in": "r²SCAN", "starting_structure": "a calculated one from the Alexandria database"}, "ground_state": {"method": "r²SCAN", "program": "our DFT code", "energy_above_hull_meV_per_atom": 81, "magnetic_order": "ferromagnetic", "kind_of_order_is_decided_in_this_method": false}, "notes_on_the_results": {"notes": ["Within 1.5 eV of the Fermi level the density of states, per eV and atom and averaged over about 0.1 eV, is highest (0.70) at +0.75 eV. It stays above half of that from +0.63 to +1.13 eV. Unaveraged, it is under 0.002, as in a gap or a very light band, from about −5.97 to −0.57 eV.", "The remaining notes are on the crystal's structure and ground state.", "The magnetic order is undecided, since the lowest states are too close to rank with confidence."]}, "run_times": {"this_property": ["Our DFT code, r²SCAN single point with density of states, 2 runs (28 atoms, 6×6×6 k-mesh, 10×10×10 k-mesh for the density of states, spin-polarised): 3.0 to 3.1 min each on 16 vCPUs (AMD EPYC).", "Of these, the runs added for the analysis of the shells (methods run: r²SCAN) used 48 vCPU-minutes.", "Of these, the runs added for the analysis of the Fermi level (methods run: r²SCAN) used 49 vCPU-minutes.", "A calculation may also rest on runs that weren't added for it."]}}